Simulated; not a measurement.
{"formula": "Y3Ni4Zn2", "space_group": "Amm2", "property": "relaxed structure and formation energy", "method": {"name": "r²SCAN", "program": "our DFT code", "known_error": "On alloys and other crystals with few anions or none in our tests, it missed measured formation enthalpies by 0.05 eV per atom and volumes by 1.5% on average. Its competing phases and elements may have used any of our builds. Put on one zero, their energies agreed within 0.13 meV per atom in nine of ten, but about one magnetic run in fifty ended in another state."}, "notes": ["A learned potential took the relaxation's first steps, and DFT finished it. No distortion of lower symmetry was looked for, except any that an order of spins or orbitals brings, so the crystal may be unstable against one.", "The hull is built from a list of measured and predicted phases of these elements, in the same method. Most of those were relaxed by a learned potential and then loosely by DFT, which in a few left the potential's cell as it was.", "In our tests the cohesive energies of 22 transition metals missed by 0.4 eV per atom on average, and a compound carries its elements' errors in proportion.", "The states at the Fermi level are averaged over about 0.1 eV.", "A label such as Y1 counts that element's sites, in the structure's order.", "The formation energy is relative to hcp Y (ferromagnetic in r²SCAN, unlike the real metal; the moments lower that metal by about 40 meV per Y atom), ferromagnetic fcc Ni and hcp Zn."], "values": {"formation_energy_eV_per_atom": -0.371, "energy_above_hull_meV_per_atom": 54, "cohesive_energy_eV_per_atom": 4.14, "band_gap_eV": 0.0, "states_at_fermi_level_per_eV_per_atom": 0.7, "unenhanced_sommerfeld_coefficient_mJ_per_K2_per_mol_of_atoms": 1.66, "density_g_per_cm3": 6.82, "volume_Å3_per_atom": 17.09, "magnetic_order": "none", "dimensions_of_bonding": 3, "is_polar": true, "nearest_neighbours_Å": {"Ni–Ni": 2.44, "Ni–Zn": 2.49, "Y–Ni": 2.77}, "neighbours": {"Y1": "7 Ni (4 at 2.77, 1 at 2.88 and 2 at 3.09 Å), 4 Zn at 3.14 Å and 6 Y (2 at 3.50, 2 at 3.68 and 2 at 3.75 Å)", "Y2": "7 Ni at 2.77 to 3.03 Å, 4 Zn (2 at 3.07 and 2 at 3.11 Å) and 6 Y at 3.50 to 3.75 Å", "Ni1": "2 Ni at 2.44 Å, 4 Zn at 2.49 Å and 3 Y (2 at 2.77 and 1 at 2.88 Å)", "Ni2": "4 Ni (2 at 2.44 and 2 at 2.75 Å, the nearest two 101° apart), 2 Zn at 2.75 Å and 6 Y (4 at 3.03 and 2 at 3.09 Å)", "Ni3": "2 Zn at 2.66 and 2.70 Å, 1 Ni at 2.75 Å and 6 Y (2 at 2.77, 2 at 2.81 and 2 at 2.84 Å)", "Zn": "5 Ni at 2.49 to 2.75 Å, 1 Zn at 2.83 Å and 6 Y (2 at 3.07, 2 at 3.11 and 2 at 3.14 Å)"}, "lowest_mixture_of_other_formulas": [{"formula": "Y3Ni6Zn2", "space_group": "Im-3m", "share_of_atoms": 0.407, "formation_energy_eV_per_atom": -0.42, "structure_is_from": "Alexandria"}, {"formula": "Y2Ni2Zn", "space_group": "Immm", "share_of_atoms": 0.37, "formation_energy_eV_per_atom": -0.426, "structure_is_by_analogy": true}, {"formula": "YNiZn", "space_group": "Pnma", "share_of_atoms": 0.222, "formation_energy_eV_per_atom": -0.434, "structure_is_by_analogy": true}], "energy_above_that_mixture_meV_per_atom": 54}, "structure": {"cell": {"a": 3.755, "b": 11.903, "c": 6.885}, "sites": [["Y", "2a", 0, 0, 0], ["Y", "4d", 0, 0.1997, 0.3741], ["Ni", "2a", 0, 0, 0.5814], ["Ni", "2b", 0.5, 0, 0.3557], ["Ni", "4e", 0.5, 0.1656, 0.077], ["Zn", "4e", 0.5, 0.119, 0.6986]], "relaxed_in": "r²SCAN", "before_relaxation": {"source": "a calculated one, made by putting other elements into a structure from the Materials Project or the Crystallography Open Database and relaxing it with the learned potential PET-OMat", "space_group": "Amm2", "cell": {"a": 3.766, "b": 11.986, "c": 6.906}, "sites": [["Y", "2a", 0, 0, 0], ["Y", "4d", 0, 0.1984, 0.3778], ["Ni", "2a", 0, 0, 0.5853], ["Ni", "2b", 0.5, 0, 0.3502], ["Ni", "4e", 0.5, 0.1663, 0.0809], ["Zn", "4e", 0.5, 0.1212, 0.7029]]}}, "repeats": [{"of": "relaxation and ground state", "report": ["VASP relaxed Y₃Ni₄Zn₂ again in r²SCAN, from our DFT code's structure but with its own starting spins, with VASP's own PAW files and energies of the elements. Our DFT code's values are in brackets.", "It has space group Amm2, with a = 3.756 Å (3.755 Å), b = 11.933 Å (11.903 Å), c = 6.865 Å (6.885 Å), and no atom shifted by more than 0.006 Å within the cell.", "Formation energy: −0.368 eV per atom (−0.371).", "Volume: 17.09 Å³ per atom (17.09).", "Gap: 0.00 eV (0.00)."], "run_times": {"this_calculation": ["The learned potential PET-OMat, finite-difference Hessian to precondition DFT's relaxation, 2 runs (9 atoms): 11 to 13 s each on 4 vCPUs (AMD EPYC)."]}}], "notes_on_the_results": {"notes": ["Another structure of this formula, one from Alexandria in space group C2/m, lies 39 meV per atom below the crystal. That structure has a formation energy of −0.410 eV per atom and 17.5 Å³ per atom, and is listed with 9 atoms in its primitive cell. On its own mesh of k-points, that structure's gap is zero in r²SCAN.", "No lower state came from starting with parallel or opposed spins."]}, "run_times": {"relaxation_and_ground_state": ["The learned potential PET-OMat, first guess at the structure, which DFT may not use (9 atoms): 7 s on 4 vCPUs (Intel Xeon).", "Our DFT code, r²SCAN single point, 12 runs: from 10 s (9 atoms, 256 k-points, light settings) to 3.2 min (18 atoms, 168 k-points, spin-polarised, light settings) on 4 vCPUs, summing to 11 min.", "Our DFT code, r²SCAN single point (18 atoms, 128 k-points, spin-polarised, light settings): 58 s on 16 vCPUs (AMD EPYC).", "Our DFT code, r²SCAN relaxation (9 atoms, 240 k-points, 5 steps): 48 s on 4 vCPUs (Intel Xeon 6975P-C).", "Our DFT code, r²SCAN single point with band energies (9 atoms, 324 k-points, bands at 246 k-points): 1.7 min on 4 vCPUs (Intel Xeon Platinum 8175M).", "Together these used 72 vCPU-minutes."]}}